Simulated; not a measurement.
{"title": "HCl splitting its H–Cl bond, from starts over Ir and O, on bare IrO₂(110)", "sort": "an etchant's dissociation", "process": "chemical etching, by neutral molecules or atoms in a vacuum, with no ions, light or solvent", "equation": "the surface + HCl(g) → Cl (on 1 Ir) + H (on 1 O)", "notation": "A star marks an atom that is bound to the rest of the solid, a dot a dangling bond, and (g) one molecule or atom in the gas.", "surface": "bare IrO₂(110).", "molecules": ["HCl, hydrogen chloride"], "series": [{"series": "A molecule parts over two of the surface's atoms (the proton's relay: none; the surface: bare IrO₂(110); the atoms to which its halves are drawn: Ir and O)", "what_changes": "the etchant", "here": "HCl"}, {"series": "A molecule parts over two of the surface's atoms (the etchant: HCl; the proton's relay: none; the atoms to which its halves are drawn: a cation and O)", "what_changes": "the surface and its site", "here": "bare IrO₂(110); Ir and O"}], "method": {"slab": "The slab was cut from the bulk crystal, with 3 trilayers. The lowest is held at the bulk's places. For this record DFT relaxed all but the 36 held atoms of the slab's 108 (Ir₃₆O₇₂), in a periodic cell of 11.40 by 11.40 Å at 113° (1.20 nm²) that is 25 Å high.", "dft": "Plane-wave PAW DFT, with a cutoff of 570 eV (around which the plane waves fade out), a 3×3 mesh of k-points centred on Γ, Gaussian smearing of 0.2 eV and a dipole correction. Each gas is one molecule in a box, at the same cutoff. Structures were converged on r²SCAN+rVV10's own forces, to 0.03 eV/Å unless a doubt says otherwise, by our optimiser, in which a learned potential only chooses the next point. Each energy is then a single point with a search for lower electronic states, magnetic ones included. The values in rev-vdW-DF2 and RPBE are such single points on r²SCAN+rVV10's structures, and not those methods' own minima or saddles. RPBE has no dispersion term, so can put a state that dispersion binds, as it does a large adsorbed molecule, far too high.", "search": "Paths were searched with the potential PET-MAD (PET-MAD-S 1.6, learned from r²SCAN without spin), with D3(BJ) added. From 2 choices of reacting atoms it relaxed 80 poses with the bonds half made, tried to climb from 4 of them to saddles, and drove the bonds from 10 other starts, and found 10 paths, repeats included. One of the lowest paths was then tried in DFT. A lower path, or another reaction altogether, may exist. Any barrier between the gas and the path's start wasn't searched for in DFT. Beside those counts, a second search from 23 new starts, with another learned potential, offered DFT no further path.", "zero_point_terms": "They are harmonic, from the vibrations of 11 atoms at and around the reacting bonds, with all the others held."}, "known_errors": ["This sort of step hasn't been checked against measurements. Where 17 saddles from the same search were set against experiments, mostly for small molecules on silicon and metals, r²SCAN+rVV10's energy from the gas was off by 0.38 eV on average (70% of their mean size), and too low in 16. In a related check of 14 measured bonds of H, O, Cl and I atoms to metals, r²SCAN+rVV10 overbound by a mean 12% (28% in the four with a halogen), where RPBE erred by 5%.", "In a random 44 steps with a whole barrier, a harder search from another seed moved that by a mean 0.04 eV (3%), and lowered no highest saddle by over 0.05 eV, but in two it found only a barrier 0.3 or 0.5 eV (5 or 48%) higher. Of eight with a partial or stray path, it lowered one by 1.05 eV (75% of those barriers' mean). Of 11 with no barrier, it gave a saddle in one. ", "Energies are electronic ones, extrapolated to no smearing, with no zero-point, thermal or entropy terms and no spin–orbit coupling. They hold for this slab and coverage, and the slab's size wasn't varied for this case."], "doubts": ["Some of these results are doubtful; see the notes after them."], "reacting_bonds": {"mechanism_searched": "The molecule's Cl is drawn towards Ir, but may end elsewhere. Its H is drawn towards O, but may end elsewhere.", "site_and_mechanism": "over two atoms that aren't bonded", "bonds_to_break": ["Cl109–H110"], "pairs_that_the_search_drew_together": ["Ir79–Cl109", "O107–H110"]}, "outcome": "No barrier was found along this path. DFT followed it downhill to the reacted state. It starts 0.30 eV below the reactants apart, with the gas's nearest atom 2.5 Å from one of the surface's.", "values": [{"quantity": "barrier from the path's start to its end", "definition": "No saddle was found, in r²SCAN+rVV10. The other methods didn't test that.", "eV": {"r²SCAN+rVV10": 0.0}}, {"quantity": "reaction energy", "definition": "The energy of the path's end less that of the reactants apart. It's negative where the step releases energy. The product is the minimum in which this path ends, and may not be the lowest.", "eV": {"r²SCAN+rVV10": -3.0, "rev-vdW-DF2": -2.65, "RPBE": -2.05}, "agreement": "The slab's 2 methods with dispersion agree on the sign, and span 0.35 eV, or 12% of r²SCAN+rVV10's value. RPBE, without dispersion, has the same sign as r²SCAN+rVV10.", "zero_point_term_to_add_eV": {"r²SCAN+rVV10": 0.19}}], "states": {"about": "All of these are r²SCAN+rVV10's, unless a key names another method. An atom's number is its place in the cell, and a bonded neighbour is any atom within about 1.3 times the sum of the covalent radii, which at a saddle can be a mere contact. Energies count from the surface before the step, with any arriving gas far away. Stiff vibrations are the harmonic ones above 1300 cm⁻¹, of the atoms around the reacting bonds alone. Where a molecule has no bound empty level, its LUMO is a state of its box. A d band's centre is taken from 10 eV below the Fermi level to 5 eV above. The dipole is the whole cell's, and is positive where its positive end is on top.", "in_order": [{"state": "the surface before the step", "is": "a minimum", "bonded_neighbours_Å": {"Ir79": "O67 1.92, O100 1.99, O101 1.99, O93 2.00, O91 2.00", "O107": "Ir88 1.96, Ir89 1.96"}, "bader_charges_e": {"Ir79": 1.64, "O107": -0.81}, "work_function_eV": 6.09, "d_band_centres_from_the_fermi_level_eV": {"Ir79": -2.06}, "dipole_e_Å": -0.02}, {"state": "the arriving gas", "is": "a molecule of HCl", "lengths_Å": {"Cl109–H110": 1.28}, "stiff_vibrations_per_cm": [2973], "bonded_neighbours_Å": {"Cl109": "H110 1.28", "H110": "Cl109 1.28"}, "bader_charges_e": {"Cl109": -0.29, "H110": 0.29}, "homo_lumo_gap_eV": {"r²SCAN+rVV10": 7.77}}, {"state": "the path's start", "is": "no minimum, but the point from which DFT's free relaxation began, as the potential's search placed it", "energy_eV": -0.3, "lengths_Å": {"Cl109–H110": 1.28, "Ir79–Cl109": 4.2, "O107–H110": 2.47}}, {"state": "the path's end", "is": "a minimum", "energy_eV": -3.0, "lengths_Å": {"Cl109–H110": 2.28, "Ir79–Cl109": 2.29, "O107–H110": 0.98}, "stiff_vibrations_per_cm": [3491], "bonded_neighbours_Å": {"Ir79": "O67 1.99, O91 1.99, O93 1.99, O100 2.00, O101 2.00, Cl109 2.29", "O107": "H110 0.98, Ir88 2.07, Ir89 2.07", "Cl109": "Ir79 2.29", "H110": "O107 0.98"}, "bader_charges_e": {"Ir79": 1.71, "O107": -1.06, "Cl109": -0.46, "H110": 0.61, "sum over the atoms from the gas": 0.15}, "work_function_eV": 6.19, "dipole_e_Å": -0.09}]}, "structures": {"about": "Positions in Å of the reacting groups and the atoms that hold them, with the vacuum along +z. The minima and saddles are r²SCAN+rVV10's. The slab is periodic in its plane, so two bonded atoms may be printed a cell apart.", "the path's start": "O67 7.94 6.21 11.57; Ir79 7.77 5.96 13.47; Ir88 4.70 4.20 13.56; Ir89 7.33 2.45 13.56; O91 9.76 6.09 13.60; O93 7.13 7.84 13.60; O100 5.79 5.83 13.52; O101 8.42 4.08 13.52; O107 6.02 3.33 14.73; Cl109 7.03 5.03 17.50; H110 6.36 4.02 17.07", "the path's end": "O67 7.87 6.11 11.56; Ir79 7.80 5.99 13.55; Ir88 4.69 4.27 13.54; Ir89 7.40 2.47 13.54; O91 9.79 6.13 13.57; O93 7.16 7.88 13.57; O100 5.80 5.87 13.48; O101 8.45 4.10 13.48; O107 6.03 3.34 14.82; Cl109 7.70 5.85 15.84; H110 6.45 3.98 15.42"}, "notes_on_the_results": {"doubts": ["This thin slab shears by about 0.2 Å across its rows, which a thick one may not."]}, "run_times": ["search for the step's paths with the learned potential PET-MAD and D3(BJ) (110 atoms): 308 s on 16 vCPUs (AMD EPYC).", "starts for a second search with the learned potential PET-MAD and D3(BJ) (110 atoms): 184 s on 8 vCPUs (AMD EPYC).", "searches for saddles and their ends with a learned potential, and not DFT (110 atoms): 8 s on one shared H100.", "r²SCAN+rVV10 relaxation, with the learned potential PET-MAD choosing the steps (108 atoms): 142 s on 16 vCPUs (AMD EPYC).", "r²SCAN+rVV10 single point, with a search for lower electronic states, 3 runs (108 to 110 atoms): 1,339 to 3,971 s each on 16 vCPUs (AMD EPYC, AMD EPYC 9755, Intel Xeon).", "r²SCAN+rVV10 relaxation of a molecule in the DFT code, with the learned potential PET-MAD choosing the steps (2 atoms): 14 s on 8 vCPUs (AMD EPYC).", "r²SCAN+rVV10 single point of a molecule in the DFT code, with a search for lower electronic states (2 atoms): 14 s on 8 vCPUs (AMD EPYC).", "r²SCAN+rVV10 search for saddles and their ends in the DFT code, with the learned potential PET-MAD choosing the steps (110 atoms): 1,535 s on 16 vCPUs (Intel Xeon).", "rev-vdW-DF2 single point of a molecule in the DFT code, with a search for lower electronic states (2 atoms): 11 s on 8 vCPUs (AMD EPYC).", "RPBE single point of a molecule in the DFT code, with a search for lower electronic states (2 atoms): 6 s on 8 vCPUs (AMD EPYC).", "rev-vdW-DF2 single point, with a search for lower electronic states, 2 runs (108 to 110 atoms): 383 to 1,121 s each on 16 vCPUs (AMD EPYC, Intel Xeon).", "RPBE single point, with a search for lower electronic states, 2 runs (108 to 110 atoms): 1,458 to 2,585 s each on 16 vCPUs (Intel Xeon).", "r²SCAN+rVV10 force constants by finite differences in the DFT code, 2 runs (108 to 110 atoms): 5,887 to 6,195 s each on 16 vCPUs (AMD EPYC, AMD EPYC 9755).", "r²SCAN+rVV10 force constants by finite differences in the DFT code (2 atoms): 23 s on 8 vCPUs (AMD EPYC)."]}